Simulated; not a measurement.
{"formula": "Al3TiN4", "space_group": "Pm-3m", "property": "core-level shift in X-ray photoemission", "of": {"line": "Ti 2p", "reference": "titanium, in space group 194"}, "method": {"name": "r²SCAN without spin–orbit coupling, with a core electron lifted to the Fermi level on one atom in a supercell of 64 atoms, and the valence electrons relaxed (ΔSCF), with collinear spins in the supercells of both the crystal and the reference. Our own script subtracts the reference crystal's result", "program": "VASP 6.6.1", "known_error": "Our only tests on magnets were ten lines of Fe, Co, Ni, NiO, Co₃Sn₂S₂, CuBi₂O₄ and VN (to which r²SCAN gives moments), of which divalent Cu's lay 1.5 eV below the measured one, and the others from 0.7 below to 0.4 above, while in ionic oxides without moments most lines were about 1 eV too high. Those tests allowed no spin in the references, or in crystals without moments."}, "notes": ["A positive shift is a higher binding energy than the reference's. The initial-state part is from the level's depth in the ground state, and the screening part is positive where the hole is screened less well than in the reference. Satellites, vibrations and surfaces are left out.", "The reference was calculated at its measured structure."], "caution": "The crystal's structure or ground state is in some doubt; see the notes after the results.", "structure": {"cell": {"a": 4.109}, "sites": [["Al", "3c", 0, 0.5, 0.5], ["Ti", "1a", 0, 0, 0], ["N", "1b", 0.5, 0.5, 0.5], ["N", "3d", 0.5, 0, 0]], "relaxed_in": "r²SCAN", "starting_structure": "an ordered model of a disordered alloy, made by putting other elements into a structure from the Materials Project or the Crystallography Open Database and relaxing it with the learned potential PET-OMat"}, "values": {"binding_energy_from_the_fermi_level_eV": 453.73, "binding_energy_shift_eV": -0.07, "initial_state_part_eV": 0.87, "screening_part_eV": -0.94, "counted_from": "the Fermi level", "reference_counted_from": "the Fermi level"}, "ground_state": {"method": "r²SCAN", "program": "our DFT code", "energy_above_hull_meV_per_atom": 293, "magnetic_order": "ferromagnetic", "kind_of_order_is_decided_in_this_method": false}, "notes_on_the_results": {"notes": ["The spins were started in the crystal's ferromagnetic order. The hole changes its atom's valence moment from 0.0 to 1.7 μB. A real line then has satellites, and this is the energy of its best screened part.", "In the reference, the hole changes its atom's moment from 0.0 to 2.2 μB, which is part of the screening there.", "The level's depth is from the crystal's own cell, and the screening part from two runs of the supercell with the same settings, with the hole and without. There the hole's atom is a species of its own, and the others may have softer PAW files. In the reference, the hole's atom was started with 2 μB, which lasts only with the hole, and the energy with the hole was minimised directly, since mixing can lose that moment. A first run of the crystal's hole, continued from the ground state, left its atom with under 1 μB, so a second was made in the same way as the reference's. That one is 0.85 eV lower, and is the one taken. The times include both. Other atoms' moments differ from the ground state's by up to 0.2 μB in the new state, and the ground state wasn't tried from those, so part of the fall may not be the hole's own doing. A moment can lower a hole's energy by tenths of an eV, so this shift shouldn't be set beside one that was calculated without spin. No other start or filling of the orbitals was tried. With the hole, the reference's other atoms take moments of up to 0.4 μB, so its energy may depend somewhat on the supercell's size.", "The remaining notes are on the crystal's structure and ground state.", "The magnetic order is undecided, since the lowest states are too close to rank with confidence. DFT often gives a metal weak moments that the real one lacks, so this one's may not be real."]}, "run_times": {"this_property": ["VASP, r²SCAN ground state with its core levels, 2 runs: 37 s (2 atoms, 6,776 k-points) and 41 s (8 atoms, 1,372 k-points, spin-polarised) on 16 vCPUs (AMD EPYC).", "VASP, r²SCAN ΔSCF core-level binding energy from a ground state and a core-hole run, 3 runs (spin-polarised): from 14 min (64 atoms, 54 k-points) to 47 min (36 atoms, 4×4×4 k-mesh) on 16 vCPUs, summing to 84 min.", "Together these used 23 vCPU-hours.", "Its runs, timed or not, include those on its reference."]}}